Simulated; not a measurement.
{"formula": "Ag3InTiTe4", "space_group": "P-43m", "property": "phonon spectrum", "method": {"name": "harmonic phonons by finite displacements in r²SCAN+rVV10", "program": "Our DFT code for the forces and phonopy 4.13 for the interpolation, with our own scripts for the force constants and sums", "known_error": "In our tests of r²SCAN, 11 of 136 crystals with a measured structure had an imaginary mode, and in 7 crystals whose lowest mode was at 20i to 73i cm⁻¹, VASP's lay within 9 cm⁻¹ of it."}, "notes": ["The force constants are from frozen waves at 4 distinct wavevectors, on a superlattice that is at least 13 Å across.", "The LO–TO splitting is from Born charges and ε∞ found by perturbation theory in our DFT code with r²SCAN.", "The optical frequencies at Γ are without the shift of the longitudinal modes.", "The zone's boundary is listed only where a wave doubles the cell.", "The dispersion's lines are in the reciprocal axes of the conventional cell, and run from Γ up to the wave that doubles the primitive cell. A point with * is interpolated, which is least sure for the lowest branches, and can make a real mode imaginary. At ζ = 0 the longitudinal modes have their shift for that direction.", "A negative frequency is an imaginary one.", "The values leave out spin–orbit coupling.", "The remaining notes are on the crystal's structure and ground state.", "r²SCAN+rVV10 puts Cu's and Ag's filled d levels too high, so such a compound's gap is typically 0.6 to 1.1 eV too narrow, and can close.", "With spin–orbit coupling a gap in r²SCAN+rVV10 is usually too narrow, so it needn't be nearer the real one than the gap without."], "caution": "Some of these results are doubtful; see the notes after them.", "values": {"has_imaginary_modes": true, "most_imaginary_frequency_cm-1": -17, "most_imaginary_at": "X", "highest_frequency_cm-1": 271, "optical_frequencies_at_gamma_cm-1": [28, 28, 28, 46, 46, 46, 90, 90, 90, 107, 107, 107, 115, 115, 119, 119, 119, 133, 133, 133, 157, 263, 263, 263], "highest_longitudinal_frequency_at_gamma_cm-1": 267, "frequencies_at_zone_boundary_cm-1": {"X": [-17, -17, 32, 32, 33, 53, 53, 54, 57, 78, 88, 88, 102, 106, 106, 113, 117, 118, 118, 121, 131, 134, 134, 166, 266, 266, 267], "M": [8, 30, 30, 33, 33, 38, 45, 65, 74, 74, 79, 80, 98, 108, 108, 116, 119, 119, 121, 121, 124, 134, 135, 167, 269, 269, 270], "R": [13, 13, 13, 38, 38, 38, 43, 43, 74, 74, 74, 96, 110, 110, 110, 118, 118, 118, 122, 122, 122, 132, 132, 160, 271, 271, 271]}, "dispersion_cm-1": {"(ζ, 0, 0)": {"ζ = 0": [0, 0, 0, 28, 28, 28, 46, 46, 46, 90, 90, 91, 107, 107, 115, 115, 116, 119, 119, 119, 133, 133, 133, 157, 263, 263, 267], "ζ = 1/4*": [-12, -12, 29, 29, 31, 33, 50, 50, 53, 85, 89, 89, 106, 106, 109, 114, 117, 119, 119, 120, 131, 133, 133, 162, 265, 265, 267], "ζ = 1/2": [-17, -17, 32, 32, 33, 53, 53, 54, 57, 78, 88, 88, 102, 106, 106, 113, 117, 118, 118, 121, 131, 134, 134, 166, 266, 266, 267]}, "(ζ, ζ, 0)": {"ζ = 0": [0, 0, 0, 28, 28, 28, 46, 46, 46, 90, 90, 91, 107, 107, 115, 115, 116, 119, 119, 119, 133, 133, 133, 157, 263, 263, 267], "ζ = 1/8*": [-5, 11, 18, 28, 28, 30, 47, 49, 51, 87, 89, 90, 106, 107, 112, 115, 116, 119, 120, 120, 131, 133, 133, 160, 264, 264, 267], "ζ = 1/4*": [11, 18, 26, 27, 29, 38, 48, 56, 59, 81, 86, 89, 104, 107, 107, 116, 117, 119, 119, 120, 129, 134, 134, 164, 266, 266, 268], "ζ = 1/2": [8, 30, 30, 33, 33, 38, 45, 65, 74, 74, 79, 80, 98, 108, 108, 116, 119, 119, 121, 121, 124, 134, 135, 167, 269, 269, 270]}, "(ζ, ζ, ζ)": {"ζ = 0": [0, 0, 0, 28, 28, 28, 46, 46, 46, 90, 90, 91, 107, 107, 115, 115, 116, 119, 119, 119, 133, 133, 133, 157, 263, 263, 267], "ζ = 1/4*": [13, 13, 25, 34, 34, 40, 50, 50, 68, 80, 80, 90, 101, 108, 108, 117, 117, 119, 120, 120, 128, 134, 134, 165, 267, 267, 269], "ζ = 1/2": [13, 13, 13, 38, 38, 38, 43, 43, 74, 74, 74, 96, 110, 110, 110, 118, 118, 118, 122, 122, 122, 132, 132, 160, 271, 271, 271]}}, "density_of_states": {"bin_width_cm-1": 20, "percent_of_modes": [6, 12, 11, 7, 8, 25, 15, 0, 4, 0, 0, 0, 0, 11], "percent_imaginary": 1.4}, "mean_frequency_cm-1": null, "zero_point_energy_meV_per_atom": null, "vibrational_entropy_J_per_K_mol_atoms": null, "isochoric_heat_capacity_J_per_K_mol_atoms": null}, "structure": {"cell": {"a": 6.628}, "sites": [["Ag", "3c", 0, 0.5, 0.5], ["In", "1a", 0, 0, 0], ["Ti", "1b", 0.5, 0.5, 0.5], ["Te", "4e", 0.2698, 0.2698, 0.2698]], "relaxed_in": "r²SCAN+rVV10", "starting_structure": "a calculated one from the Open Quantum Materials Database"}, "ground_state": {"method": "r²SCAN+rVV10", "program": "our DFT code", "energy_above_hull_meV_per_atom": 150, "magnetic_order": "none"}, "notes_on_the_results": {"notes": ["There are imaginary modes at 1 of the 4 wavevectors that were calculated. The lowest calculated mode is 17i cm⁻¹ at X. It has 50% of its kinetic energy on Te, 32% on Ag and 13% on In, and moves the atoms mostly across the wavevector. Ag moves furthest. So the crystal would probably distort at 0 K, unless zero-point motion prevents it. Heat can make such a structure stable, which harmonic phonons can't show.", "The sums over the modes don't count as values, since they need every mode to be real. With every imaginary mode, which is 1.4% of all, taken as a real one of the same size, the sums over the zone give a mean frequency of 105 cm⁻¹, a zero-point energy of 19.6 meV per atom, and at 298 K an entropy of 48.9 and a heat capacity of 24.2 J/(K·mol of atoms). The lowest gap in the spectrum runs from 135 to 157 cm⁻¹."]}, "run_times": {"this_property": ["Our DFT code, r²SCAN+rVV10 single point (9 atoms, 128 k-points): 19 s on 4 vCPUs (Intel Xeon).", "Our DFT code, r²SCAN+rVV10 single point, 15 runs: from 14 s (9 atoms, 128 k-points) to 36 s (18 atoms, 64 k-points) on 16 vCPUs, summing to 6.8 min.", "Our DFT code, r²SCAN DFPT permittivity and Born charges with their ground state (9 atoms, 5×5×5 k-mesh, further k-points of its own for the field's response): 18 s on 16 vCPUs (AMD EPYC).", "phonopy, phonon spectrum and thermal properties from given force constants (9 atoms): 2 s on 4 vCPUs (Intel Xeon).", "phonopy, phonon density of states from given force constants (9 atoms): 3 s on 4 vCPUs (Intel Xeon).", "phonopy, phonon dispersion from given force constants (9 atoms): 2 s on 4 vCPUs (Intel Xeon).", "Together these used 1.9 vCPU-hours."]}}